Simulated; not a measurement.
{"formula": "CaPtRhO6", "space_group": "P-31c", "property": "magnetocrystalline anisotropy and orbital moments", "method": {"name": "r²SCAN with spin–orbit coupling, by second variation with a local stand-in for r²SCAN's exchange–correlation kernel in the spins' response", "program": "dft", "known_error": "On 20 ferromagnetic metals in our tests, given their measured structures and orders, it had the measured easy direction for 15 and the anisotropy constant within a factor of two for 10, but another order can reverse its sign."}, "notes": ["These values belong to the calculated collinear order, which may well not be the real one, and another order would have others.", "The finest k-mesh has 1,568 points, with 131 empty bands and a smearing of 0.1 eV.", "The remaining notes are on the crystal's structure and ground state.", "Without a U, r²SCAN can turn an insulating oxide or halide with moments into a metal.", "The magnetic orders were compared without spin–orbit coupling, which is strong on Rh, and can change which is lowest.", "r²SCAN can give a metal moments that are too large, or that the real one lacks, and can choose the wrong order."], "caution": "The crystal's structure or ground state is in some doubt; see the notes after the results.", "values": {"anisotropy_constant_MJ_per_m3": null}, "structure": {"cell": {"a": 5.18, "c": 9.889}, "sites": [["Ca", "2b", 0, 0, 0], ["Pt", "2c", "1/3", "2/3", 0.25], ["Rh", "2d", "2/3", "1/3", 0.25], ["O", "12i", 0.004, 0.368, 0.6428]], "relaxed_in": "r²SCAN", "starting_structure": "a calculated one from the Alexandria database"}, "ground_state": {"method": "r²SCAN", "program": "dft", "energy_above_hull_meV_per_atom": 80, "magnetic_order": "ferromagnetic", "kind_of_order_is_decided_in_this_method": false}, "notes_on_the_results": {"notes": ["None of the figures below is given as a value, since it is an oxide or a halide that comes out as a metal, which is often false and then spoils the anisotropy.", "Spin–orbit coupling is added to the collinear state by second variation. In r²SCAN the spin moments within atomic spheres are Pt 0.29, Rh 0.90, O 0.23 μB. The net spin moment gives μ₀M = 0.30 T.", "The easy axis comes out as c. Spins at right angles to it, along [1 −1 0], cost 4.41 meV per magnetic atom more, so K = 6.15 MJ/m³, to within about 0.18 from the k-points and their smearing.", "Orbital moments within atomic spheres, in second variation, with the spins along c and then along [1 −1 0], and positive where parallel to the atom's spin: Pt 0.053 and 0.085; Rh 0.081 and 0.090; O 0.014 and 0.017 μB.", "The remaining notes are on the crystal's structure and ground state.", "The magnetic order is undecided, since the lowest states are too close to rank with confidence.", "The gap depends on the order: in r²SCAN and on the same k-points, another state, with opposed spins and no net moment, has a gap of 0.22 eV.", "The Rh ions lie on a symmetry axis and, by a rough count from the net moment, may have their d level partly filled, and no run started from a Jahn–Teller distortion that alternates from ion to ion. So r²SCAN could have missed a gap that needs such a distortion, or an order of the orbitals or charges."]}, "run_times": {"this_property": ["r²SCAN single point with force-theorem magnetic anisotropy, 2 runs (18 atoms, 196 k-points, spin-polarised): 50 s and 2.0 min (1,568-point k-mesh for the non-self-consistent bands) on 16 vCPUs (AMD EPYC).", "pymatgen, Ewald sums of magnetic dipoles: 1 s on 4 vCPUs (AMD EPYC).", "Together these used 46 vCPU-minutes."]}}